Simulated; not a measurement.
{"formula": "CoV2O6", "space_group": "C2/c", "property": "magnetic ground state among collinear orders", "method": {"name": "r²SCAN+U (U = 2.3 eV on Co and 1 eV on V)", "program": "dft", "known_error": "On oxides and halides with a U in our tests, it told rightly whether a magnet has a net moment or is an antiferromagnet in 158 of 184, missed measured ordered moments by 0.3 μB on average, and gave an order to 10 of 11 that really have none. Its competing phases and elements may have used any of our builds. Put on one zero, their energies agreed within 0.13 meV per atom in nine of ten, but about one magnetic run in fifty ended in another state."}, "notes": ["The moments are spins alone, and a site's is that within a sphere whose radius is about 0.4 of its atom's shortest bond.", "In our tests on oxides, the gap in r²SCAN with a U missed measured ones by 0.5 eV on average, and was about as often too wide as too narrow."], "caution": "Some of these results are doubtful; see the notes after them.", "values": {"magnetic_order": "ferromagnetic", "kind_of_order_is_decided_in_this_method": false, "net_moment_μB_per_formula_unit": 3.0, "magnetisation_T": 0.29, "site_moments_μB": {"Co": 2.58, "V": 0.05}, "list_of_orders": [{"order": "parallel spins", "energy_meV_per_magnetic_atom": 0}, {"order": "spins opposed in none of the Co–Co pairs at 3.28 Å, half at 5.60 Å and half at 6.68 Å", "energy_meV_per_magnetic_atom": 0.1}, {"order": "spins opposed in half of the Co–Co pairs at 3.28 Å, none at 5.60 Å and half at 6.68 Å", "energy_meV_per_magnetic_atom": 0.4}, {"order": "spins opposed in none of the Co–Co pairs at 3.28 Å, all at 5.60 Å and all at 6.68 Å", "energy_meV_per_magnetic_atom": 0.5}, {"order": "spins opposed in all of the Co–Co pairs at 3.28 Å, none at 5.60 Å and all at 6.68 Å", "energy_meV_per_magnetic_atom": 1.1}]}, "measured": ["Measured on CoV2O6 (C2/m): ordered moment 4.77 μB (for Co, including a large orbital part, at 4 K, by neutron diffraction, on a powder).", "Measured on CoV2O6 (C2/m): ordered moment 4.77 μB (for Co, 4 K, neutron powder diffraction).", "Measured on CoV2O6 (P-1): saturation moment per atom 0.3222 μB (powder, in a saturating field, 2 K, magnetisation isotherm).", "Measured on CoV2O6 (P-1): saturation moment per atom 0.3556 μB (single crystal, in a saturating field, magnetisation)."], "structure": {"cell": {"a": 9.936, "b": 8.926, "c": 5.78, "beta": 110.71}, "sites": [["Co", "4e", 0, 0.0868, 0.25], ["V", "8f", 0.2048, 0.4084, 0.2406], ["O", "8f", 0.1143, 0.0819, 0.6432], ["O", "8f", 0.1404, 0.4919, 0.9448], ["O", "8f", 0.148, 0.2338, 0.2215]], "relaxed_in": "r²SCAN+U (U = 2.3 eV on Co and 1 eV on V)", "starting_structure": "a calculated one from the Alexandria database"}, "ground_state": {"method": "r²SCAN+U", "program": "dft", "energy_above_hull_meV_per_atom": 0}, "notes_on_the_results": {"notes": ["By their coarse meshes of k-points, the list's energies can be several meV off.", "The magnetic order is undecided, since the lowest states are too close to rank with confidence. One of them has opposed spins and no net moment, and the values are for another.", "This is the lowest state found from 11 collinear starts. The list's distances and energies, per Co, are from rougher runs with fewer k-points, on the structure relaxed from parallel spins. With the full k-points, and relaxed only where that promised a gain, the best other state lies 0.1 meV per Co higher. The gap depends on the order: in r²SCAN+U and on the same k-points, another state, with opposed spins and no net moment, has a gap that is 0.07 eV wider. The list leaves out further states, from +0.6 up.", "The electrons with a U may settle in several states, and this is the lowest that a search found in this cell."]}}